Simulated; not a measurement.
{"formula": "Na3ErCl6", "space_group": "P2_1/c", "property": "refractive index and optical absorption", "method": {"name": "r²SCAN+rVV10 by independent particles, moved to HSE06's gap, without excitons, local fields, phonons or spin–orbit coupling", "program": "our DFT code"}, "notes": ["The 4f electrons of Er are held in the core, so every transition from or to them is missing, and the real crystal can absorb light below these onsets.", "The onsets rest on HSE06's gap, which is too narrow in such halides, and leave out excitons, which lower a real edge and so take back part of that error. In our tests on five, that gap lay from 1.5 eV under the measured edge of absorption to 0.3 above it.", "The remaining notes are on the crystal's structure and ground state.", "Only estimates put some other structures of this formula higher, so one may still be lower. They rest partly on a stored DFT result in VASP's r²SCAN+rVV10, shifted by a fit to the scale of our DFT code's r²SCAN+rVV10, and partly on a structure that a learned potential relaxed, and DFT didn't.", "Er is calculated as trivalent, with its 4f electrons held in the core, so their moment and levels are left out. Its PAW file is pslibrary's, regenerated with an added f projector that was set by agreement with VASP.", "The gap in r²SCAN+rVV10 is usually too narrow, but the 4f levels that are left out, above all Pr's and Tb's, can really lie inside a wide gap, and make the real one narrower still."], "values": {"refractive_index_at_long_wavelengths": 1.68, "electronic_permittivity": 2.81, "refractive_index_at_589_nm": 1.7, "birefringence_at_long_wavelengths": 0.007, "birefringence_at_589_nm": 0.007, "abbe_number": 44, "onset_of_direct_absorption_at_1_per_μm_eV": 6.91, "onset_above_band_gap_eV": 0.11, "onset_of_direct_absorption_at_10_per_μm_eV": 6.97, "direct_absorption_at_589_nm_per_μm": 0, "efficiency_of_an_ideal_solar_cell_0.5_μm_thick_by_direct_absorption_percent": 0.0}, "structure": {"cell": {"a": 6.677, "b": 7.204, "c": 11.895, "beta": 123}, "sites": [["Na", "2a", 0, 0, 0], ["Na", "4e", 0.2083, 0.0887, 0.7428], ["Er", "2d", 0.5, 0, 0.5], ["Cl", "4e", 0.114, 0.1796, 0.4317], ["Cl", "4e", 0.254, 0.6934, 0.4217], ["Cl", "4e", 0.4051, 0.0604, 0.2589]], "relaxed_in": "r²SCAN+rVV10", "starting_structure": "a measured one from the Crystallography Open Database"}, "ground_state": {"method": "r²SCAN+rVV10", "program": "our DFT code", "energy_above_hull_meV_per_atom": 0, "magnetic_order_without_4f_moments": "none"}, "notes_on_the_results": {"notes": ["Every transition is moved up by 0.80 eV, which makes the least direct gap 6.81 eV, as in HSE06. That is also its band gap.", "The transition across r²SCAN+rVV10's least direct gap, at Γ, is weak: its Kane energy 2|p|²/m is 0.13 eV, as a mean over polarisations. The first transition at that point whose mean Kane energy is 1 eV or more lies 0.14 eV higher.", "The polarisations' onsets lie close together: their spread, from where one reaches 1 per μm to where all do, is 0.02 eV.", "Up to 14 eV, the mean ε₂, smoothed, has peaks of 4.1 at 7.4 eV and 4.6 at 10.1 eV."], "on_the_method": {"known_error": "We have no test with 4f electrons held in the core, and in our tests on 54 other crystals with direct gaps over 1.2 eV, it missed the refractive index measured below the gap by 3% on average."}}, "run_times": {"this_property": ["Our DFT code, HSE06 single point with band energies (20 atoms, 12 k-points, bands at 7 k-points): 3.1 min on 16 vCPUs (AMD EPYC).", "Our DFT code, r²SCAN+rVV10 single point with independent-particle optics, 2 runs (20 atoms, 36 k-points): 22 s (1 k-point for the optics, 66 empty bands) and 2.2 min (106 empty bands) on 16 vCPUs (AMD EPYC).", "Together these used 90 vCPU-minutes."]}}